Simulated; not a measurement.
{"formula": "TiWO4", "space_group": "P2/m", "property": "dielectric response", "method": {"name": "r²SCAN+U (U = 1.4 eV on Ti and 3 eV on W) finite displacements for the vibrations and the Born charges, by forces and Berry phases, and PBEsol+U (U = 6.2 eV on W) perturbation theory for the electronic permittivity, at 0 K, in its magnetic order and averaged over that order's domains", "program": "dft", "known_error": "In our tests on magnetic insulators, nearly all with a U, PBEsol's electronic permittivity on its own structures was typically 17% above the measured one (17 crystals, whose mean errors ran from 5 to 40%), and in CrN, where it stood in as it does here, both permittivities were about 35% above those of one measured film, but no tested crystal had a moment on a 4d or 5d metal."}, "notes": ["The indices and the reflectance, at normal incidence, hold well below the gap and above the vibrations, and the polarisability is by Clausius and Mossotti's relation. A single permittivity is a mean over directions, and the single index and the reflectance follow from the mean electronic permittivity. The principal indices are listed lowest first, and the birefringence is their spread.", "Tensors have x along a and y in the plane of a and b, and a Born tensor is that of the atom at its site's listed position, with a row for each direction of the field. An element's sites are numbered in the structure's order.", "The listed frequencies are harmonic, at Γ and transverse, with each degenerate set given once. Stability away from Γ wasn't calculated.", "The values leave out spin–orbit coupling.", "The remaining notes are on the crystal's structure and ground state.", "The gap in r²SCAN+U may be too narrow, but a U on Mo or W can also open a gap in a crystal that is really a metal.", "The magnetic orders were compared without spin–orbit coupling, which is strong on W, and can change which is lowest.", "r²SCAN+U can choose the wrong magnetic order, or give one to a crystal that really has none."], "caution": "Some of these results are doubtful; see the notes after them.", "structure": {"cell": {"a": 4.703, "b": 2.992, "c": 14.124, "beta": 90.36}, "sites": [["Ti", "1a", 0, 0, 0], ["Ti", "2n", 0.4983, 0.5, 0.1593], ["W", "1h", 0.5, 0.5, 0.5], ["W", "2m", -0.0026, 0, 0.3257], ["O", "2m", 0.2824, 0, 0.4298], ["O", "2m", 0.304, 0, 0.7746], ["O", "2m", 0.315, 0, 0.0956], ["O", "2n", 0.1849, 0.5, 0.9354], ["O", "2n", 0.2157, 0.5, 0.6033], ["O", "2n", 0.212, 0.5, 0.2569]], "relaxed_in": "r²SCAN+U (U = 1.4 eV on Ti and 3 eV on W)", "starting_structure": "a calculated one from the Materials Project"}, "values": {"static_permittivity": 60.0, "electronic_permittivity": 7.37, "ionic_permittivity": 52.7, "refractive_index": 2.72, "principal_refractive_indices": [2.645, 2.745, 2.755], "birefringence": 0.11, "reflectance_below_the_gap": 0.213, "electronic_polarisability_Å3_per_formula_unit": 10.8, "static_permittivity_tensor": [[39.8, 0, 0.3], [0, 109, 0], [0.3, 0, 31.8]], "electronic_permittivity_tensor": [[7.21, 0, -0.26], [0, 7.59, 0], [-0.26, 0, 7.32]], "born_charges_e": [{"site": "Ti1", "mean": 6.79, "tensor": [[6.01, 0, 0.5], [0, 7.42, 0], [1.22, 0, 6.94]]}, {"site": "Ti2", "mean": 6.44, "tensor": [[6.1, 0, -0.86], [0, 6.94, 0], [-1.15, 0, 6.29]]}, {"site": "W1", "mean": 4.99, "tensor": [[5.32, 0, -1.84], [0, 4.51, 0], [-1.29, 0, 5.15]]}, {"site": "W2", "mean": 5.01, "tensor": [[5.23, 0, 1.33], [0, 4.82, 0], [1.08, 0, 4.97]]}, {"site": "O1", "mean": -2.46, "tensor": [[-2.5, 0, -1.48], [0, -2.28, 0], [-1.36, 0, -2.59]]}, {"site": "O2", "mean": -3.02, "tensor": [[-3.14, 0, -1.82], [0, -3.12, 0], [-1.39, 0, -2.81]]}, {"site": "O3", "mean": -3.31, "tensor": [[-2.91, 0, -1.59], [0, -3.66, 0], [-2.06, 0, -3.35]]}, {"site": "O4", "mean": -3.43, "tensor": [[-3.13, 0, 1.71], [0, -3.72, 0], [2.01, 0, -3.44]]}, {"site": "O5", "mean": -2.48, "tensor": [[-2.74, 0, 1.81], [0, -2.12, 0], [1.45, 0, -2.59]]}, {"site": "O6", "mean": -2.63, "tensor": [[-2.57, 0, 1.56], [0, -2.82, 0], [1.46, 0, -2.52]]}], "infrared_active_frequencies_cm-1": [70, 94, 131, 139, 161, 180, 188, 228, 239, 246, 266, 270, 333, 344, 374, 389, 390, 392, 448, 453, 495, 499, 523, 596, 641, 779, 782], "permittivity_that_each_adds": [13.1, 0.03, 4.01, 0.11, 0.26, 0.39, 15.7, 6.29, 1.45, 1.45, 1.73, 3.48, 0.04, 0.11, 0.04, 0.16, 0.65, 0.05, 0.68, 0.08, 1.33, 0.0, 0.77, 0.64, 0.13, 0.0, 0.01], "other_optical_frequencies_cm-1": [80, 111, 123, 136, 153, 187, 256, 267, 293, 337, 372, 389, 396, 422, 423, 443, 449, 471, 546, 601, 672, 754, 785, 792], "highest_polar_longitudinal_frequency_cm-1": 791}, "ground_state": {"method": "r²SCAN+U", "program": "dft", "energy_above_hull_meV_per_atom": 13, "magnetic_order": "antiferromagnetic"}, "notes_on_the_results": {"notes": ["Perturbation theory here doesn't take r²SCAN with spin, so the electronic permittivity is PBEsol+U's, on the same structure. HSE06 gave no electronic permittivity. The response to a field didn't converge with the k-points of our usual mesh, and no finer one was run. So PBEsol stood in for HSE06, with a U of 6.2 eV on W. In our tests PBEsol+U's value was 8 to 34% above HSE06's in seven magnets, and 81% in one with a narrow gap, so it doesn't compare well with another crystal's in HSE06.", "Of the 52.7 that the ions add to the mean permittivity, 15.7 comes from the vibration at 188 cm⁻¹ (kinetic energy 76% O, 13% W and 11% Ti), 13.1 from that at 70 cm⁻¹ (78% Ti and 16% W) and 6.29 from that at 228 cm⁻¹ (58% O, 22% Ti and 20% W). The polar vibrations' mean frequency, weighted by what each adds and taken over inverse squares, is 121 cm⁻¹.", "The lowest optical vibration's kinetic energy is 78% Ti and 16% W, and the highest one's 100% O.", "With so narrow a gap the electronic permittivity can be far off.", "The structure's symmetry forbids piezoelectricity.", "For comparison, the crystal was relaxed again and calculated wholly in PBEsol, with a U of 6.2 eV on W. Its volume there is 0.1% smaller. Its gap on the k-mesh is then 1.20 eV. That gives a mean electronic permittivity of 7.25 and no firm static one, with the lowest vibration at 92i cm⁻¹. That relaxation, and any run in PBEsol with phonons or Berry phases, count in this record's times, but not in its values.", "A separate calculation in HSE06, on the structure that is given, and free to go on to a finer k-mesh, gave a mean electronic permittivity of 10.31.", "The remaining notes are on the crystal's structure and ground state.", "In its magnetic order, a distortion shifts atoms by up to 0.01 Å, which is averaged out in the structure that is given.", "A U works against bonds between atoms of Mo or W, and favours moments in their place. In this crystal, atoms of Mo or W have moments, and their polyhedra share edges or faces. Not all such neighbours really bond. But if these do, their moments, their couplings and the gap may be false, and a form with shorter bonds may be more stable. An oxide may also seem much more stable than it is: of 36 with such moments, the U lowered the energy above the hull in 28, and by over 100 meV per atom in 11."]}, "run_times": {"this_property": ["r²SCAN+U finite-difference Γ-point phonons with their ground state (36 atoms, 72 k-points, spin-polarised): 3.7 h on 16 vCPUs (AMD EPYC).", "r²SCAN+U single point with Berry-phase polarisation, 55 runs (36 atoms, 147 k-points, spin-polarised): 9.7 to 31 min each on 16 vCPUs, summing to 14 h.", "HSE06 single point (36 atoms, 32 k-points, spin-polarised): 24 min on 16 vCPUs (AMD EPYC).", "HSE06 DFPT permittivity and Born charges with their ground state (36 atoms, 32 k-points, spin-polarised): 1.9 h on 32 vCPUs (AMD EPYC).", "PBEsol+U single point, 4 runs (36 atoms, spin-polarised): from 21 s (32 k-points) to 56 s (128 k-points) on 16 vCPUs (AMD EPYC), summing to 2.5 min.", "PBEsol+U search for the lowest filling of the orbitals (36 atoms, 9 k-points, spin-polarised, light settings): 3.5 min on 4 vCPUs (AMD EPYC).", "PBEsol+U single point with band energies, 4 runs (36 atoms, spin-polarised): from 48 s (128 k-points, bands at 14 k-points) to 1.9 min (120 k-points, bands at 134 k-points) on 16 vCPUs (AMD EPYC), summing to 5.3 min.", "PBEsol+U DFPT permittivity and Born charges with their ground state (36 atoms, 72 k-points, spin-polarised): 26 min on 32 vCPUs (AMD EPYC).", "PBEsol+U relaxation (36 atoms, 32 k-points, spin-polarised, 9 steps): 48 s on 16 vCPUs (AMD EPYC).", "PBEsol+U DFPT Γ-point phonons, permittivity and Born charges with their ground state (36 atoms, 60 k-points, 144-point k-mesh for the field's response in a reduced basis, spin-polarised): 2.4 h on 32 vCPUs (AMD EPYC).", "Together these used 446 vCPU-hours."]}}